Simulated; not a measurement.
{"formula": "K4Nb6O17", "space_group": "Pnma", "property": "the gap and the moments in a hybrid functional", "method": {"name": "a hybrid functional, starting from the crystal as relaxed in r²SCAN", "program": "dft", "settings": {"hybrid": "PBE0"}, "run_in": "PBE0", "as_run": ["The DFT code calculated the crystal as relaxed in r²SCAN, with no atom moved, in PBE0, which has 25% exact exchange at every range, with the rest of exchange and correlation from PBE."], "in_general": "Bands and any moments are made self-consistent in the hybrid from the ground state's magnetic order, with atoms held and without spin–orbit coupling. The less a crystal screens, the more exact exchange it needs. In our tests against 125 nonmagnetic solids' measured gaps, HSE06 was mostly nearer where PBE0 gave under 5 eV, which averaged 0.5 too wide. PBE0 was nearer above. Beyond 6.5 eV both fell short. The DFT code gives the levels and the moments, and our own scripts find the band edges among them."}, "notes": ["The DFT code calculated the crystal as relaxed in r²SCAN, with no atom moved, in PBE0, which has 25% exact exchange at every range, with the rest of exchange and correlation from PBE."], "structure": {"cell": {"a": 33.088, "b": 7.829, "c": 6.496}, "sites": [["K", "4c", 0.0192, 0.25, 0.2214], ["K", "4c", 0.084, 0.25, 0.6629], ["K", "4c", 0.2174, 0.25, 0.3479], ["K", "4c", 0.281, 0.25, 0.8466], ["Nb", "4c", 0.4051, 0.25, 0.3574], ["Nb", "4c", 0.4514, 0.25, 0.8143], ["Nb", "8d", 0.1259, 0.0069, 0.2341], ["Nb", "8d", 0.1748, 0.0025, 0.7907], ["O", "4c", 0.0036, 0.25, 0.6286], ["O", "4c", 0.1199, 0.25, 0.211], ["O", "4c", 0.1694, 0.25, 0.7727], ["O", "4c", 0.3424, 0.25, 0.2813], ["O", "4c", 0.3805, 0.25, 0.6946], ["O", "4c", 0.4296, 0.25, 0.1056], ["O", "4c", 0.4545, 0.25, 0.5107], ["O", "8d", 0.068, 0.5118, 0.3057], ["O", "8d", 0.1087, 0.5125, 0.9091], ["O", "8d", 0.1488, 0.0033, 0.4937], ["O", "8d", 0.1793, 0.5018, 0.0889], ["O", "8d", 0.2255, 0.5238, 0.707]], "relaxed_in": "r²SCAN", "starting_structure": "a measured one from the Crystallography Open Database"}, "values": {"band_gap_by_PBE0_in_eV": 5.08}, "notes_on_the_results": {"notes": ["Band gap (PBE0): 5.08 eV, direct, at Γ. The valence bands are as high at a point near k = (0, 0, 0.22), to within 0.01 eV. r²SCAN's own gap is 3.31 eV, and direct. Here k is in the reciprocal axes of the conventional cell."]}, "run_times": {"this_calculation": ["PBE0 single point with band energies (108 atoms, 9 k-points, bands at 1 k-point): 8.1 min on 32 vCPUs (Intel Xeon)."]}}